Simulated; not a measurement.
{"material": "amorphous Ta₂O₅ on 4H-SiC", "family": "amorphous insulators on GaN and silicon carbide", "design": {"channel": "4H-SiC", "host": "Ta", "guest": "Ta", "share": 0.1, "nitrogen": 0}, "what": "one periodic stack of amorphous Ta₂O₅ and 4H-SiC(0001), with two interfaces", "formula": "Ta26C120H24O77Si120", "method": "Quenched from the melt with the learned potential PET-MAD, and partly relaxed in r²SCAN with the channel's inner planes held. The barriers use this stack's line-up, HSE06 edges for the channel, and dielectric-dependent PBE0 edges for the vibrating glass. The channel is two mirrored halves, whose backs are capped with hydrogen and face each other across a gap.", "check_against_measurements": {"summary": "Barriers for holes were compared with 18 photoemission values from three groups, mostly of simple oxides on GaN. A change of insulator within one group's values was 0.63 eV off, against 1.03 eV for predicting no change, but among the metal oxides alone it was hardly better than predicting no change. Barriers for electrons failed the same check (1.6 eV off, no better than no change), and oxynitrides, the interface's own dipole and the other properties are unchecked.", "properties": {"barrier for holes": {"bar": "missed, with an error in a change of 0.63 eV, where 0.5 was allowed and predicting no change gives 1.03", "least_change_taken_as_resolved": "0.65 eV"}}, "failed": {"barrier for electrons": "an error in a change of 1.63 eV, against a bar of 0.50 and 1.60 for predicting no change"}}, "caveats": ["The hybrid's gaps of these glasses can miss those of real films by about 2 eV either way. Silica's is 9.9 eV against a measured 8.9 (Afanas'ev and Stesmans, 2000), and MgO's barriers on GaN are 2.3 eV for holes and 0.1 for electrons, against a measured 1.2 and 2.8 (Supardan and colleagues, 2019)."], "caution": "Some of these results are doubtful; see the notes after them.", "quench_ps": 13.8, "barriers_ev": {"electrons": 0.639, "holes": 1.903}, "r2scan_gap_at_one_k_point_ev": 2.567, "largest_force_left_ev_angstrom": 0.536, "structure_from_learned_potential": {"lattice_angstrom": [[9.228, 5.328, 0.0], [-9.228, 5.328, 0.0], [0.0, 0.0, 45.357]], "sites_fractional": [["Si", 0.003, 0.5022, 0.605], ["Si", 0.1668, 0.8353, 0.6042], ["Si", 0.0002, 0.9987, 0.6043], ["Si", 0.1641, 0.3353, 0.6052], ["Si", 0.3332, 0.6752, 0.6061], ["Si", 0.3356, 0.1724, 0.6051], ["Si", 0.5038, 0.5032, 0.6044], ["Si", 0.6677, 0.8389, 0.6058], ["Si", 0.5049, 0.0074, 0.6035], ["Si", 0.6665, 0.3357, 0.6037], ["Si", 0.8363, 0.6685, 0.6029], ["Si", 0.835, 0.1715, 0.6037], ["C", 0.1672, 0.6696, 0.5904], ["C", 0.3341, 0.0036, 0.5913], ["C", 0.1671, 0.169, 0.5914], ["C", 0.3344, 0.5048, 0.5926], ["C", 0.5015, 0.8369, 0.591], ["C", 0.501, 0.3363, 0.5897], ["C", 0.6684, 0.6718, 0.5911], ["C", 0.8343, 0.0028, 0.5911], ["C", 0.6697, 0.1718, 0.5892], ["C", 0.8347, 0.5005, 0.5905], ["C", 0.0023, 0.8353, 0.5892], ["C", 0.001, 0.3361, 0.5899], ["Si", 0.1667, 0.667, 0.5489], ["Si", 0.3332, 0.0006, 0.5491], ["Si", 0.1667, 0.1671, 0.5493], ["Si", 0.3332, 0.501, 0.5497], ["Si", 0.5002, 0.8336, 0.5492], ["Si", 0.5001, 0.3336, 0.5486], ["Si", 0.6667, 0.6678, 0.549], ["Si", 0.8332, 0.0002, 0.5491], ["Si", 0.6673, 0.1677, 0.5483], ["Si", 0.8337, 0.4997, 0.5488], ["Si", 0.0007, 0.8337, 0.5484], ["Si", 0.0001, 0.3338, 0.5487], ["C", 0.1667, 0.5, 0.5349], ["C", 0.3333, 0.8333, 0.5349], ["C", 0.1667, 1.0, 0.5349], ["C", 0.3333, 0.3333, 0.5349], ["C", 0.5, 0.6667, 0.5349], ["C", 0.5, 0.1667, 0.5349], ["C", 0.6667, 0.5, 0.5349], ["C", 0.8333, 0.8333, 0.5349], ["C", 0.6667, 1.0, 0.5349], ["C", 0.8333, 0.3333, 0.5349], ["C", 0.0, 0.6667, 0.5349], ["C", 0.0, 0.1667, 0.5349], ["Si", 0.1667, 0.5, 0.4932], ["Si", 0.3333, 0.8333, 0.4932], ["Si", 0.1667, 1.0, 0.4932], ["Si", 0.3333, 0.3333, 0.4932], ["Si", 0.5, 0.6667, 0.4932], ["Si", 0.5, 0.1667, 0.4932], ["Si", 0.6667, 0.5, 0.4932], ["Si", 0.8333, 0.8333, 0.4932], ["Si", 0.6667, 1.0, 0.4932], ["Si", 0.8333, 0.3333, 0.4932], ["Si", 0.0, 0.6667, 0.4932], ["Si", 0.0, 0.1667, 0.4932], ["C", 0.1667, 0.6667, 0.4793], ["C", 0.3333, 0.0, 0.4793], ["C", 0.1667, 0.1667, 0.4793], ["C", 0.3333, 0.5, 0.4793], ["C", 0.5, 0.8333, 0.4793], ["C", 0.5, 0.3333, 0.4793], ["C", 0.6667, 0.6667, 0.4793], ["C", 0.8333, 0.0, 0.4793], ["C", 0.6667, 0.1667, 0.4793], ["C", 0.8333, 0.5, 0.4793], ["C", 0.0, 0.8333, 0.4793], ["C", 0.0, 0.3333, 0.4793], ["Si", 0.1667, 0.6667, 0.4376], ["Si", 0.3333, 0.0, 0.4376], ["Si", 0.1667, 0.1667, 0.4376], ["Si", 0.3333, 0.5, 0.4376], ["Si", 0.5, 0.8333, 0.4376], ["Si", 0.5, 0.3333, 0.4376], ["Si", 0.6667, 0.6667, 0.4376], ["Si", 0.8333, 0.0, 0.4376], ["Si", 0.6667, 0.1667, 0.4376], ["Si", 0.8333, 0.5, 0.4376], ["Si", 0.0, 0.8333, 0.4376], ["Si", 0.0, 0.3333, 0.4376], ["C", 1.0, 0.5, 0.4239], ["C", 0.1667, 0.8333, 0.4239], ["C", 0.0, 0.0, 0.4239], ["C", 0.1667, 0.3333, 0.4239], ["C", 0.3333, 0.6667, 0.4239], ["C", 0.3333, 0.1667, 0.4239], ["C", 0.5, 0.5, 0.4239], ["C", 0.6667, 0.8333, 0.4239], ["C", 0.5, 1.0, 0.4239], ["C", 0.6667, 0.3333, 0.4239], ["C", 0.8333, 0.6667, 0.4239], ["C", 0.8333, 0.1667, 0.4239], ["Si", 1.0, 0.5, 0.3821], ["Si", 0.1667, 0.8333, 0.3821], ["Si", 0.0, 0.0, 0.3821], ["Si", 0.1667, 0.3333, 0.3821], ["Si", 0.3333, 0.6667, 0.3821], ["Si", 0.3333, 0.1667, 0.3821], ["Si", 0.5, 0.5, 0.3821], ["Si", 0.6667, 0.8333, 0.3821], ["Si", 0.5, 1.0, 0.3821], ["Si", 0.6667, 0.3333, 0.3821], ["Si", 0.8333, 0.6667, 0.3821], ["Si", 0.8333, 0.1667, 0.3821], ["C", 0.1667, 0.6667, 0.3682], ["C", 0.3333, 0.0, 0.3682], ["C", 0.1667, 0.1667, 0.3682], ["C", 0.3333, 0.5, 0.3682], ["C", 0.5, 0.8333, 0.3682], ["C", 0.5, 0.3333, 0.3682], ["C", 0.6667, 0.6667, 0.3682], ["C", 0.8333, 0.0, 0.3682], ["C", 0.6667, 0.1667, 0.3682], ["C", 0.8333, 0.5, 0.3682], ["C", 0.0, 0.8333, 0.3682], ["C", 0.0, 0.3333, 0.3682], ["H", 0.1667, 0.6667, 0.3446], ["H", 0.3333, 0.0, 0.3446], ["H", 0.1667, 0.1667, 0.3446], ["H", 0.3333, 0.5, 0.3446], ["H", 0.5, 0.8333, 0.3446], ["H", 0.5, 0.3333, 0.3446], ["H", 0.6667, 0.6667, 0.3446], ["H", 0.8333, 0.0, 0.3446], ["H", 0.6667, 0.1667, 0.3446], ["H", 0.8333, 0.5, 0.3446], ["H", 0.0, 0.8333, 0.3446], ["H", 0.0, 0.3333, 0.3446], ["Si", 0.0004, 0.5074, 0.9988], ["Si", 0.1642, 0.8336, 0.0012], ["Si", 0.9963, 0.0, 0.0014], ["Si", 0.1662, 0.3318, 0.9998], ["Si", 0.3304, 0.6642, 0.9973], ["Si", 0.328, 0.1637, 0.0007], ["Si", 0.5025, 0.498, 0.9993], ["Si", 0.666, 0.8328, 0.0012], ["Si", 0.4977, 0.9981, 0.0014], ["Si", 0.6655, 0.334, 0.0003], ["Si", 0.8313, 0.6675, 0.0014], ["Si", 0.827, 0.1644, 0.9988], ["C", 0.1682, 0.6678, 0.0137], ["C", 0.3315, 0.9995, 0.0141], ["C", 0.1629, 0.1656, 0.0147], ["C", 0.3337, 0.4994, 0.0121], ["C", 0.4969, 0.8295, 0.0134], ["C", 0.497, 0.3304, 0.0138], ["C", 0.6649, 0.666, 0.0144], ["C", 0.8313, 0.0013, 0.0143], ["C", 0.6648, 0.1673, 0.014], ["C", 0.8324, 0.5011, 0.0141], ["C", 0.9972, 0.834, 0.0145], ["C", 0.9979, 0.3348, 0.0113], ["Si", 0.1674, 0.6667, 0.0552], ["Si", 0.3331, 0.0, 0.0557], ["Si", 0.166, 0.1666, 0.0559], ["Si", 0.3336, 0.5002, 0.0547], ["Si", 0.4988, 0.8319, 0.0553], ["Si", 0.4994, 0.3328, 0.0554], ["Si", 0.6662, 0.6663, 0.0558], ["Si", 0.8331, 0.0006, 0.0558], ["Si", 0.6666, 0.1671, 0.0555], ["Si", 0.8334, 0.5002, 0.0556], ["Si", 0.9994, 0.8334, 0.056], ["Si", 0.9994, 0.3337, 0.0545], ["C", 0.1667, 0.5, 0.0693], ["C", 0.3333, 0.8333, 0.0693], ["C", 0.1667, 1.0, 0.0693], ["C", 0.3333, 0.3333, 0.0693], ["C", 0.5, 0.6667, 0.0693], ["C", 0.5, 0.1667, 0.0693], ["C", 0.6667, 0.5, 0.0693], ["C", 0.8333, 0.8333, 0.0693], ["C", 0.6667, 1.0, 0.0693], ["C", 0.8333, 0.3333, 0.0693], ["C", 0.0, 0.6667, 0.0693], ["C", 0.0, 0.1667, 0.0693], ["Si", 0.1667, 0.5, 0.111], ["Si", 0.3333, 0.8333, 0.111], ["Si", 0.1667, 1.0, 0.111], ["Si", 0.3333, 0.3333, 0.111], ["Si", 0.5, 0.6667, 0.111], ["Si", 0.5, 0.1667, 0.111], ["Si", 0.6667, 0.5, 0.111], ["Si", 0.8333, 0.8333, 0.111], ["Si", 0.6667, 1.0, 0.111], ["Si", 0.8333, 0.3333, 0.111], ["Si", 0.0, 0.6667, 0.111], ["Si", 0.0, 0.1667, 0.111], ["C", 0.1667, 0.6667, 0.1249], ["C", 0.3333, 0.0, 0.1249], ["C", 0.1667, 0.1667, 0.1249], ["C", 0.3333, 0.5, 0.1249], ["C", 0.5, 0.8333, 0.1249], ["C", 0.5, 0.3333, 0.1249], ["C", 0.6667, 0.6667, 0.1249], ["C", 0.8333, 0.0, 0.1249], ["C", 0.6667, 0.1667, 0.1249], ["C", 0.8333, 0.5, 0.1249], ["C", 0.0, 0.8333, 0.1249], ["C", 0.0, 0.3333, 0.1249], ["Si", 0.1667, 0.6667, 0.1665], ["Si", 0.3333, 0.0, 0.1665], ["Si", 0.1667, 0.1667, 0.1665], ["Si", 0.3333, 0.5, 0.1665], ["Si", 0.5, 0.8333, 0.1665], ["Si", 0.5, 0.3333, 0.1665], ["Si", 0.6667, 0.6667, 0.1665], ["Si", 0.8333, 0.0, 0.1665], ["Si", 0.6667, 0.1667, 0.1665], ["Si", 0.8333, 0.5, 0.1665], ["Si", 0.0, 0.8333, 0.1665], ["Si", 0.0, 0.3333, 0.1665], ["C", 1.0, 0.5, 0.1803], ["C", 0.1667, 0.8333, 0.1803], ["C", 0.0, 0.0, 0.1803], ["C", 0.1667, 0.3333, 0.1803], ["C", 0.3333, 0.6667, 0.1803], ["C", 0.3333, 0.1667, 0.1803], ["C", 0.5, 0.5, 0.1803], ["C", 0.6667, 0.8333, 0.1803], ["C", 0.5, 1.0, 0.1803], ["C", 0.6667, 0.3333, 0.1803], ["C", 0.8333, 0.6667, 0.1803], ["C", 0.8333, 0.1667, 0.1803], ["Si", 1.0, 0.5, 0.222], ["Si", 0.1667, 0.8333, 0.222], ["Si", 0.0, 0.0, 0.222], ["Si", 0.1667, 0.3333, 0.222], ["Si", 0.3333, 0.6667, 0.222], ["Si", 0.3333, 0.1667, 0.222], ["Si", 0.5, 0.5, 0.222], ["Si", 0.6667, 0.8333, 0.222], ["Si", 0.5, 1.0, 0.222], ["Si", 0.6667, 0.3333, 0.222], ["Si", 0.8333, 0.6667, 0.222], ["Si", 0.8333, 0.1667, 0.222], ["C", 0.1667, 0.6667, 0.236], ["C", 0.3333, 0.0, 0.236], ["C", 0.1667, 0.1667, 0.236], ["C", 0.3333, 0.5, 0.236], ["C", 0.5, 0.8333, 0.236], ["C", 0.5, 0.3333, 0.236], ["C", 0.6667, 0.6667, 0.236], ["C", 0.8333, 0.0, 0.236], ["C", 0.6667, 0.1667, 0.236], ["C", 0.8333, 0.5, 0.236], ["C", 0.0, 0.8333, 0.236], ["C", 0.0, 0.3333, 0.236], ["H", 0.1667, 0.6667, 0.2595], ["H", 0.3333, 0.0, 0.2595], ["H", 0.1667, 0.1667, 0.2595], ["H", 0.3333, 0.5, 0.2595], ["H", 0.5, 0.8333, 0.2595], ["H", 0.5, 0.3333, 0.2595], ["H", 0.6667, 0.6667, 0.2595], ["H", 0.8333, 0.0, 0.2595], ["H", 0.6667, 0.1667, 0.2595], ["H", 0.8333, 0.5, 0.2595], ["H", 0.0, 0.8333, 0.2595], ["H", 0.0, 0.3333, 0.2595], ["O", 0.0262, 0.1852, 0.9125], ["Ta", 0.6697, 0.1776, 0.666], ["O", 0.8664, 0.6467, 0.8456], ["O", 0.5009, 0.9406, 0.7539], ["O", 0.3495, 0.1954, 0.6409], ["O", 0.193, 0.8419, 0.8274], ["Ta", 0.7987, 0.806, 0.7744], ["Ta", 0.3047, 0.2461, 0.7755], ["O", 0.5284, 0.0329, 0.6386], ["O", 0.6811, 0.8417, 0.9651], ["O", 0.6702, 0.1909, 0.739], ["O", 0.4533, 0.8553, 0.8252], ["O", 0.8437, 0.3105, 0.6861], ["O", 0.7757, 0.9657, 0.9146], ["O", 0.0562, 0.2396, 0.698], ["O", 0.8505, 0.5385, 0.9187], ["O", 0.7451, 0.9509, 0.7787], ["Ta", 0.3237, 0.659, 0.9171], ["O", 0.607, 0.0053, 0.6897], ["Ta", 0.6903, 0.0981, 0.7722], ["O", 0.1702, 0.3145, 0.9633], ["Ta", 0.6407, 0.5196, 0.8224], ["O", 0.14, 0.1445, 0.7502], ["O", 0.9934, 0.9731, 0.6397], ["O", 0.9211, 0.8817, 0.7435], ["O", 0.1646, 0.5411, 0.6898], ["O", 0.5034, 0.9926, 0.9658], ["Ta", 0.5206, 0.5361, 0.7202], ["O", 0.9658, 0.8656, 0.8006], ["O", 0.6015, 0.131, 0.9133], ["O", 0.6304, 0.4809, 0.6982], ["O", 0.2993, 0.153, 0.965], ["Ta", 0.1552, 0.162, 0.94], ["O", 0.5208, 0.1957, 0.6887], ["O", 0.0958, 0.9872, 0.6926], ["O", 0.515, 0.6979, 0.7006], ["O", 0.3974, 0.404, 0.7487], ["Ta", 0.9695, 0.8162, 0.6665], ["O", 0.8152, 0.0012, 0.7109], ["O", 0.8296, 0.6728, 0.9645], ["O", 0.8009, 0.7837, 0.6859], ["Ta", 0.4797, 0.3451, 0.6682], ["Ta", 0.6693, 0.4874, 0.9363], ["O", 0.004, 0.3355, 0.8405], ["O", 0.8901, 0.2556, 0.7827], ["Ta", 0.0335, 0.3637, 0.6712], ["O", 0.7866, 0.6105, 0.7916], ["Ta", 0.3885, 0.0025, 0.8232], ["O", 0.6105, 0.6911, 0.8173], ["O", 0.4687, 0.0976, 0.8594], ["O", 0.6654, 0.8492, 0.6423], ["O", 0.328, 0.8731, 0.6995], ["Ta", 0.0223, 0.3134, 0.8839], ["O", 0.6733, 0.3527, 0.9642], ["O", 0.3269, 0.7022, 0.6417], ["Ta", 0.3758, 0.3846, 0.8872], ["O", 0.3202, 0.6523, 0.961], ["O", 0.2032, 0.3286, 0.868], ["O", 0.4944, 0.8328, 0.9194], ["O", 0.9923, 0.003, 0.9639], ["O", 0.3709, 0.6637, 0.8739], ["O", 0.3781, 0.1257, 0.7456], ["O", 0.1444, 0.333, 0.6409], ["O", 0.0343, 0.7043, 0.6873], ["O", 0.8205, 0.2715, 0.8811], ["O", 0.6668, 0.3766, 0.8458], ["O", 0.6563, 0.3281, 0.6404], ["O", 0.5168, 0.4947, 0.6401], ["Ta", 0.4685, 0.0481, 0.7249], ["O", 0.1139, 0.4781, 0.9041], ["O", 0.3161, 0.1081, 0.8035], ["O", 0.7992, 0.1431, 0.9632], ["O", 0.1932, 0.735, 0.9137], ["O", 0.6434, 0.6634, 0.7499], ["Ta", 0.0619, 0.3951, 0.8033], ["O", 0.5641, 0.3632, 0.9022], ["Ta", 0.8128, 0.8356, 0.9339], ["O", 0.1585, 0.8298, 0.6409], ["O", 0.1841, 0.3071, 0.7942], ["O", 0.5309, 0.4969, 0.964], ["O", 0.0068, 0.5413, 0.9636], ["O", 0.493, 0.3878, 0.7999], ["O", 0.4997, 0.4998, 0.8561], ["Ta", 0.6361, 0.2551, 0.8779], ["O", 0.8321, 0.1833, 0.64], ["O", 0.8504, 0.672, 0.6383], ["O", 0.3716, 0.4988, 0.9165], ["O", 0.68, 0.6609, 0.9175], ["Ta", 0.9906, 0.7114, 0.8152], ["O", 0.9858, 0.8425, 0.9201], ["O", 0.2724, 0.5583, 0.814], ["O", 0.0242, 0.5555, 0.8005], ["Ta", 0.4339, 0.678, 0.8347], ["O", 0.2831, 0.199, 0.9082], ["Ta", 0.6404, 0.0143, 0.9363], ["O", 0.3646, 0.3832, 0.6917], ["Ta", 0.0307, 0.6944, 0.9357], ["O", 0.5782, 0.1117, 0.8022], ["O", 0.1468, 0.8312, 0.9657], ["Ta", 0.0173, 0.0626, 0.7179], ["O", 0.0177, 0.5011, 0.6407], ["Ta", 0.6725, 0.8626, 0.6844], ["Ta", 0.2129, 0.7261, 0.6733]]}, "structure_after_r2scan": {"lattice_angstrom": [[9.228, 5.328, 0.0], [-9.228, 5.328, 0.0], [0.0, 0.0, 45.357]], "sites_fractional": [["Si", 0.0048, 0.5019, 0.6053], ["Si", 0.1674, 0.8337, 0.6034], ["Si", 0.0045, 0.0, 0.6037], ["Si", 0.1643, 0.333, 0.6044], ["Si", 0.3336, 0.672, 0.6053], ["Si", 0.3348, 0.1702, 0.604], ["Si", 0.5027, 0.5008, 0.6041], ["Si", 0.6673, 0.8363, 0.6071], ["Si", 0.5053, 0.0057, 0.6032], ["Si", 0.6666, 0.3352, 0.6032], ["Si", 0.8353, 0.6701, 0.6043], ["Si", 0.8361, 0.1709, 0.6035], ["C", 0.1677, 0.6682, 0.5901], ["C", 0.3346, 0.0021, 0.591], ["C", 0.1682, 0.1689, 0.5904], ["C", 0.3343, 0.5027, 0.5922], ["C", 0.5024, 0.8356, 0.5913], ["C", 0.5012, 0.335, 0.5895], ["C", 0.6676, 0.6703, 0.5916], ["C", 0.8348, 0.0011, 0.592], ["C", 0.6706, 0.1713, 0.5892], ["C", 0.8358, 0.5021, 0.5916], ["C", 0.0018, 0.8336, 0.5893], ["C", 0.0012, 0.3357, 0.5898], ["Si", 0.1666, 0.6666, 0.5488], ["Si", 0.3332, 0.0002, 0.5489], ["Si", 0.1669, 0.1671, 0.5488], ["Si", 0.3333, 0.5005, 0.5495], ["Si", 0.5006, 0.8333, 0.5493], ["Si", 0.5, 0.3334, 0.5484], ["Si", 0.6667, 0.6678, 0.5493], ["Si", 0.8331, 0.9997, 0.5494], ["Si", 0.6676, 0.1678, 0.5482], ["Si", 0.8341, 0.5003, 0.5492], ["Si", 0.0003, 0.833, 0.5484], ["Si", 0.0, 0.3338, 0.5486], ["C", 0.1667, 0.5, 0.5349], ["C", 0.3333, 0.8333, 0.5349], ["C", 0.1667, 1.0, 0.5349], ["C", 0.3333, 0.3333, 0.5349], ["C", 0.5, 0.6667, 0.5349], ["C", 0.5, 0.1667, 0.5349], ["C", 0.6667, 0.5, 0.5349], ["C", 0.8333, 0.8333, 0.5349], ["C", 0.6667, 1.0, 0.5349], ["C", 0.8333, 0.3333, 0.5349], ["C", 0.0, 0.6667, 0.5349], ["C", 0.0, 0.1667, 0.5349], ["Si", 0.1667, 0.5, 0.4932], ["Si", 0.3333, 0.8333, 0.4932], ["Si", 0.1667, 1.0, 0.4932], ["Si", 0.3333, 0.3333, 0.4932], ["Si", 0.5, 0.6667, 0.4932], ["Si", 0.5, 0.1667, 0.4932], ["Si", 0.6667, 0.5, 0.4932], ["Si", 0.8333, 0.8333, 0.4932], ["Si", 0.6667, 1.0, 0.4932], ["Si", 0.8333, 0.3333, 0.4932], ["Si", 0.0, 0.6667, 0.4932], ["Si", 0.0, 0.1667, 0.4932], ["C", 0.1667, 0.6667, 0.4793], ["C", 0.3333, 0.0, 0.4793], ["C", 0.1667, 0.1667, 0.4793], ["C", 0.3333, 0.5, 0.4793], ["C", 0.5, 0.8333, 0.4793], ["C", 0.5, 0.3333, 0.4793], ["C", 0.6667, 0.6667, 0.4793], ["C", 0.8333, 0.0, 0.4793], ["C", 0.6667, 0.1667, 0.4793], ["C", 0.8333, 0.5, 0.4793], ["C", 0.0, 0.8333, 0.4793], ["C", 0.0, 0.3333, 0.4793], ["Si", 0.1667, 0.6667, 0.4376], ["Si", 0.3333, 0.0, 0.4376], ["Si", 0.1667, 0.1667, 0.4376], ["Si", 0.3333, 0.5, 0.4376], ["Si", 0.5, 0.8333, 0.4376], ["Si", 0.5, 0.3333, 0.4376], ["Si", 0.6667, 0.6667, 0.4376], ["Si", 0.8333, 0.0, 0.4376], ["Si", 0.6667, 0.1667, 0.4376], ["Si", 0.8333, 0.5, 0.4376], ["Si", 0.0, 0.8333, 0.4376], ["Si", 0.0, 0.3333, 0.4376], ["C", 1.0, 0.5, 0.4239], ["C", 0.1667, 0.8333, 0.4239], ["C", 0.0, 0.0, 0.4239], ["C", 0.1667, 0.3333, 0.4239], ["C", 0.3333, 0.6667, 0.4239], ["C", 0.3333, 0.1667, 0.4239], ["C", 0.5, 0.5, 0.4239], ["C", 0.6667, 0.8333, 0.4239], ["C", 0.5, 1.0, 0.4239], ["C", 0.6667, 0.3333, 0.4239], ["C", 0.8333, 0.6667, 0.4239], ["C", 0.8333, 0.1667, 0.4239], ["Si", 1.0, 0.5, 0.3821], ["Si", 0.1667, 0.8333, 0.3821], ["Si", 0.0, 0.0, 0.3821], ["Si", 0.1667, 0.3333, 0.3821], ["Si", 0.3333, 0.6667, 0.3821], ["Si", 0.3333, 0.1667, 0.3821], ["Si", 0.5, 0.5, 0.3821], ["Si", 0.6667, 0.8333, 0.3821], ["Si", 0.5, 1.0, 0.3821], ["Si", 0.6667, 0.3333, 0.3821], ["Si", 0.8333, 0.6667, 0.3821], ["Si", 0.8333, 0.1667, 0.3821], ["C", 0.1667, 0.6667, 0.3682], ["C", 0.3333, 0.0, 0.3682], ["C", 0.1667, 0.1667, 0.3682], ["C", 0.3333, 0.5, 0.3682], ["C", 0.5, 0.8333, 0.3682], ["C", 0.5, 0.3333, 0.3682], ["C", 0.6667, 0.6667, 0.3682], ["C", 0.8333, 0.0, 0.3682], ["C", 0.6667, 0.1667, 0.3682], ["C", 0.8333, 0.5, 0.3682], ["C", 0.0, 0.8333, 0.3682], ["C", 0.0, 0.3333, 0.3682], ["H", 0.1667, 0.6667, 0.3446], ["H", 0.3333, 0.0, 0.3446], ["H", 0.1667, 0.1667, 0.3446], ["H", 0.3333, 0.5, 0.3446], ["H", 0.5, 0.8333, 0.3446], ["H", 0.5, 0.3333, 0.3446], ["H", 0.6667, 0.6667, 0.3446], ["H", 0.8333, 0.0, 0.3446], ["H", 0.6667, 0.1667, 0.3446], ["H", 0.8333, 0.5, 0.3446], ["H", 0.0, 0.8333, 0.3446], ["H", 0.0, 0.3333, 0.3446], ["Si", 0.9996, 0.5042, 0.9987], ["Si", 0.1635, 0.8308, 0.0007], ["Si", 0.996, 0.9973, 0.0013], ["Si", 0.1649, 0.3293, 0.9996], ["Si", 0.3298, 0.6607, 0.997], ["Si", 0.3283, 0.1624, 0.0007], ["Si", 0.5024, 0.4958, 0.9992], ["Si", 0.6653, 0.8305, 0.0011], ["Si", 0.4967, 0.9954, 0.0011], ["Si", 0.6649, 0.3312, 0.0004], ["Si", 0.8305, 0.6649, 0.0012], ["Si", 0.8261, 0.1613, 0.9987], ["C", 0.1676, 0.6654, 0.0134], ["C", 0.3307, 0.9973, 0.0138], ["C", 0.1625, 0.1636, 0.0146], ["C", 0.3332, 0.4966, 0.012], ["C", 0.4963, 0.8272, 0.0133], ["C", 0.497, 0.3286, 0.0139], ["C", 0.6645, 0.6642, 0.0142], ["C", 0.8312, 0.9989, 0.0141], ["C", 0.664, 0.1647, 0.0139], ["C", 0.8319, 0.4988, 0.0139], ["C", 0.9971, 0.8317, 0.0143], ["C", 0.9969, 0.3322, 0.0112], ["Si", 0.1674, 0.6664, 0.0551], ["Si", 0.3329, 0.9995, 0.0555], ["Si", 0.1658, 0.1662, 0.0558], ["Si", 0.3335, 0.4997, 0.0546], ["Si", 0.4986, 0.8313, 0.0552], ["Si", 0.4993, 0.3323, 0.0554], ["Si", 0.666, 0.666, 0.0557], ["Si", 0.8331, 0.0001, 0.0556], ["Si", 0.6664, 0.1665, 0.0554], ["Si", 0.8333, 0.4999, 0.0555], ["Si", 0.9993, 0.833, 0.0558], ["Si", 0.9992, 0.3332, 0.0545], ["C", 0.1667, 0.5, 0.0693], ["C", 0.3333, 0.8333, 0.0693], ["C", 0.1667, 1.0, 0.0693], ["C", 0.3333, 0.3333, 0.0693], ["C", 0.5, 0.6667, 0.0693], ["C", 0.5, 0.1667, 0.0693], ["C", 0.6667, 0.5, 0.0693], ["C", 0.8333, 0.8333, 0.0693], ["C", 0.6667, 1.0, 0.0693], ["C", 0.8333, 0.3333, 0.0693], ["C", 0.0, 0.6667, 0.0693], ["C", 0.0, 0.1667, 0.0693], ["Si", 0.1667, 0.5, 0.111], ["Si", 0.3333, 0.8333, 0.111], ["Si", 0.1667, 1.0, 0.111], ["Si", 0.3333, 0.3333, 0.111], ["Si", 0.5, 0.6667, 0.111], ["Si", 0.5, 0.1667, 0.111], ["Si", 0.6667, 0.5, 0.111], ["Si", 0.8333, 0.8333, 0.111], ["Si", 0.6667, 1.0, 0.111], ["Si", 0.8333, 0.3333, 0.111], ["Si", 0.0, 0.6667, 0.111], ["Si", 0.0, 0.1667, 0.111], ["C", 0.1667, 0.6667, 0.1249], ["C", 0.3333, 0.0, 0.1249], ["C", 0.1667, 0.1667, 0.1249], ["C", 0.3333, 0.5, 0.1249], ["C", 0.5, 0.8333, 0.1249], ["C", 0.5, 0.3333, 0.1249], ["C", 0.6667, 0.6667, 0.1249], ["C", 0.8333, 0.0, 0.1249], ["C", 0.6667, 0.1667, 0.1249], ["C", 0.8333, 0.5, 0.1249], ["C", 0.0, 0.8333, 0.1249], ["C", 0.0, 0.3333, 0.1249], ["Si", 0.1667, 0.6667, 0.1665], ["Si", 0.3333, 0.0, 0.1665], ["Si", 0.1667, 0.1667, 0.1665], ["Si", 0.3333, 0.5, 0.1665], ["Si", 0.5, 0.8333, 0.1665], ["Si", 0.5, 0.3333, 0.1665], ["Si", 0.6667, 0.6667, 0.1665], ["Si", 0.8333, 0.0, 0.1665], ["Si", 0.6667, 0.1667, 0.1665], ["Si", 0.8333, 0.5, 0.1665], ["Si", 0.0, 0.8333, 0.1665], ["Si", 0.0, 0.3333, 0.1665], ["C", 1.0, 0.5, 0.1803], ["C", 0.1667, 0.8333, 0.1803], ["C", 0.0, 0.0, 0.1803], ["C", 0.1667, 0.3333, 0.1803], ["C", 0.3333, 0.6667, 0.1803], ["C", 0.3333, 0.1667, 0.1803], ["C", 0.5, 0.5, 0.1803], ["C", 0.6667, 0.8333, 0.1803], ["C", 0.5, 1.0, 0.1803], ["C", 0.6667, 0.3333, 0.1803], ["C", 0.8333, 0.6667, 0.1803], ["C", 0.8333, 0.1667, 0.1803], ["Si", 1.0, 0.5, 0.222], ["Si", 0.1667, 0.8333, 0.222], ["Si", 0.0, 0.0, 0.222], ["Si", 0.1667, 0.3333, 0.222], ["Si", 0.3333, 0.6667, 0.222], ["Si", 0.3333, 0.1667, 0.222], ["Si", 0.5, 0.5, 0.222], ["Si", 0.6667, 0.8333, 0.222], ["Si", 0.5, 1.0, 0.222], ["Si", 0.6667, 0.3333, 0.222], ["Si", 0.8333, 0.6667, 0.222], ["Si", 0.8333, 0.1667, 0.222], ["C", 0.1667, 0.6667, 0.236], ["C", 0.3333, 0.0, 0.236], ["C", 0.1667, 0.1667, 0.236], ["C", 0.3333, 0.5, 0.236], ["C", 0.5, 0.8333, 0.236], ["C", 0.5, 0.3333, 0.236], ["C", 0.6667, 0.6667, 0.236], ["C", 0.8333, 0.0, 0.236], ["C", 0.6667, 0.1667, 0.236], ["C", 0.8333, 0.5, 0.236], ["C", 0.0, 0.8333, 0.236], ["C", 0.0, 0.3333, 0.236], ["H", 0.1667, 0.6667, 0.2595], ["H", 0.3333, 0.0, 0.2595], ["H", 0.1667, 0.1667, 0.2595], ["H", 0.3333, 0.5, 0.2595], ["H", 0.5, 0.8333, 0.2595], ["H", 0.5, 0.3333, 0.2595], ["H", 0.6667, 0.6667, 0.2595], ["H", 0.8333, 0.0, 0.2595], ["H", 0.6667, 0.1667, 0.2595], ["H", 0.8333, 0.5, 0.2595], ["H", 0.0, 0.8333, 0.2595], ["H", 0.0, 0.3333, 0.2595], ["O", 0.0277, 0.1746, 0.9114], ["Ta", 0.6661, 0.179, 0.6656], ["O", 0.9773, 0.6391, 0.8497], ["O", 0.5061, 0.9027, 0.7465], ["O", 0.3445, 0.188, 0.6401], ["O", 0.2323, 0.8129, 0.8154], ["Ta", 0.8052, 0.7722, 0.7781], ["Ta", 0.307, 0.2046, 0.773], ["O", 0.5313, 0.0318, 0.6381], ["O", 0.6785, 0.8371, 0.9647], ["O", 0.6605, 0.1636, 0.7352], ["O", 0.4784, 0.8292, 0.8267], ["O", 0.8395, 0.3085, 0.6857], ["O", 0.7732, 0.9561, 0.9142], ["O", 0.0179, 0.1905, 0.6952], ["O", 0.8469, 0.5297, 0.9189], ["O", 0.7471, 0.9095, 0.7814], ["Ta", 0.3219, 0.6455, 0.9166], ["O", 0.6113, 0.0004, 0.688], ["Ta", 0.7132, 0.058, 0.761], ["O", 0.1642, 0.3096, 0.9631], ["Ta", 0.629, 0.4838, 0.8203], ["O", 0.1346, 0.1199, 0.7477], ["O", 0.0168, 0.9845, 0.639], ["O", 0.9189, 0.8512, 0.745], ["O", 0.1545, 0.512, 0.6899], ["O", 0.5007, 0.9864, 0.9655], ["Ta", 0.5285, 0.5161, 0.7215], ["O", 0.9731, 0.8289, 0.8022], ["O", 0.6049, 0.1257, 0.9136], ["O", 0.6334, 0.4705, 0.6964], ["O", 0.3024, 0.1537, 0.9649], ["Ta", 0.1548, 0.1577, 0.9405], ["O", 0.5098, 0.1806, 0.6876], ["O", 0.1131, 0.981, 0.6945], ["O", 0.5316, 0.6862, 0.7027], ["O", 0.4057, 0.3647, 0.7472], ["Ta", 0.995, 0.8303, 0.6654], ["O", 0.7846, 0.9871, 0.7246], ["O", 0.8283, 0.6687, 0.9642], ["O", 0.8449, 0.8496, 0.688], ["Ta", 0.4721, 0.3357, 0.6671], ["Ta", 0.6653, 0.4769, 0.9361], ["O", 0.9966, 0.2889, 0.8373], ["O", 0.9015, 0.2153, 0.7764], ["Ta", 0.0218, 0.3353, 0.6707], ["O", 0.799, 0.5712, 0.797], ["Ta", 0.4242, 0.9815, 0.8176], ["O", 0.6172, 0.6613, 0.8149], ["O", 0.5025, 0.0859, 0.8547], ["O", 0.6633, 0.8401, 0.6442], ["O", 0.3244, 0.844, 0.6965], ["Ta", 0.0265, 0.298, 0.8815], ["O", 0.6719, 0.3457, 0.9642], ["O", 0.3246, 0.689, 0.6411], ["Ta", 0.3774, 0.3706, 0.8877], ["O", 0.3192, 0.644, 0.9607], ["O", 0.2081, 0.3136, 0.8671], ["O", 0.4898, 0.8239, 0.9191], ["O", 0.9922, 0.9975, 0.9635], ["O", 0.3763, 0.6436, 0.8747], ["O", 0.364, 0.0817, 0.7452], ["O", 0.1424, 0.3234, 0.6402], ["O", 0.0287, 0.6931, 0.6858], ["O", 0.8237, 0.2567, 0.879], ["O", 0.6807, 0.3823, 0.8487], ["O", 0.6538, 0.3264, 0.6402], ["O", 0.5107, 0.4876, 0.64], ["Ta", 0.4621, 0.0166, 0.7223], ["O", 0.117, 0.4651, 0.9011], ["O", 0.3323, 0.0827, 0.8025], ["O", 0.7976, 0.1365, 0.963], ["O", 0.1894, 0.7193, 0.9134], ["O", 0.6561, 0.6223, 0.7521], ["Ta", 0.0647, 0.3523, 0.8005], ["O", 0.5617, 0.3508, 0.9023], ["Ta", 0.8105, 0.8263, 0.9337], ["O", 0.158, 0.8234, 0.6404], ["O", 0.1913, 0.2718, 0.7927], ["O", 0.5304, 0.4924, 0.9639], ["O", 0.0054, 0.5344, 0.9633], ["O", 0.4908, 0.3489, 0.7977], ["O", 0.4961, 0.4834, 0.8547], ["Ta", 0.6424, 0.2401, 0.8775], ["O", 0.8361, 0.186, 0.6401], ["O", 0.8469, 0.6854, 0.6401], ["O", 0.3665, 0.4793, 0.9173], ["O", 0.6778, 0.6525, 0.9169], ["Ta", 0.0257, 0.6806, 0.8131], ["O", 0.9816, 0.8313, 0.9194], ["O", 0.2769, 0.524, 0.815], ["O", 0.0355, 0.5136, 0.7958], ["Ta", 0.4388, 0.6441, 0.8354], ["O", 0.2793, 0.1859, 0.9081], ["Ta", 0.6386, 0.004, 0.9367], ["O", 0.3644, 0.3769, 0.692], ["Ta", 0.0291, 0.6861, 0.9355], ["O", 0.589, 0.0645, 0.7936], ["O", 0.1462, 0.8257, 0.9651], ["Ta", 0.9975, 0.0232, 0.719], ["O", 0.0248, 0.502, 0.6413], ["Ta", 0.6713, 0.8596, 0.6868], ["Ta", 0.1978, 0.6922, 0.6718]]}, "definitions": "The barrier for holes is the channel's valence edge less the insulator's, and that for electrons is the insulator's conduction edge less the channel's. By our own rule, the glass's valence edge passes over one filled level for every 20 anions, which in oxides usually puts it 0.2 to 0.7 eV under the highest, and with nitrogen can put it further. Its conduction edge passes over up to as many empty levels that are spread over fewer than ten atoms.", "notes_on_the_results": {"known_limit": "Against 12 measured cases on GaN and SiC, ten of this method's conduction edges were within about 0.8 eV, as often high as low. MgO's was about 3 eV too low, and that of an oxide of Al and Ti 1.5 eV too high. So a change in the barrier for electrons between insulators was no better than predicting none. "}, "run_times": ["r²SCAN and HSE06 on the channel's crystal (8 atoms): 8 s on 16 vCPUs (Intel Xeon).", "melt, quench and vibrations of the glass with PET-MAD, 6 runs (98 atoms): 900 to 1,981 s each on 4 vCPUs (AMD EPYC, Intel Xeon).", "r²SCAN relaxation of the glass in the DFT code, 6 runs (98 atoms): 135 to 507 s each on 16 vCPUs (AMD EPYC, Intel Xeon).", "levels of the glass in the DFT code, once with HSE06 and twice with dielectric-dependent PBE0, 6 runs (98 atoms): 205 to 414 s each on 16 vCPUs (AMD EPYC).", "melt and quench of the insulator on the channel with PET-MAD, 10 runs (271 atoms): 639 to 1,954 s each on 16 vCPUs (AMD EPYC, Intel Xeon).", "r²SCAN relaxation of the stack in the DFT code, 10 runs (367 atoms): 179 to 504 s each on 16 vCPUs (AMD EPYC, Intel Xeon)."]}